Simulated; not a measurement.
{"formula": "Cs3Cu2I5", "space_group": "Pnma", "property": "relaxed structure and ground state", "method": {"name": "r²SCAN+D3", "program": "dft", "in_general": "The crystal is relaxed with density functional theory in a plane-wave PAW code, using r²SCAN+D3, with spin. That is r²SCAN, a meta-GGA functional, with the D3(BJ) correction for dispersion forces. DFT starts from a learned potential's guess (PET-MAD or PET-OMat) where that lies near the starting structure, and from the starting structure too where the guess goes far. A few collinear magnetic orders are tried wherever a moment survives, and the relaxation keeps the starting symmetry unless such an order lowers it. All this is at 0 K, for perfectly ordered crystals, without zero-point energy, spin–orbit coupling or a Hubbard U. D3 adds an attraction between pairs of atoms, whose strength goes by their elements and their numbers of neighbours. It is used with Becke–Johnson damping and without its three-body term. D4 has one, but its pair terms differ too, since they depend on charges and have other fitted numbers. In the binding between layers, chains or molecules, that difference outweighed the triples in about half of 38 crystals that we compared. For some elements the pairs' strength can change abruptly with the number of neighbours, which put steps of up to 75 meV per atom in the energies of their measured crystals as we scaled the cells. Such steps turned up with Cr, Mn, Fe, Co, Ni, Ge, Mo, Tc, Ru, Pd, In, Sn, W, Re, Tl and Pb, though seldom with some of them.", "caveats": ["r²SCAN binds monovalent Cu in halides too weakly against divalent Cu and the metal, by 0.3 to 0.5 eV for each Cu atom in our tests against measurement. So it makes the real CuCl, CuBr and CuI unstable, and halides with less Cu too stable.", "Spin–orbit coupling, which is left out, may narrow this gap. In our tests on 207 iodides, pooled over methods from PBE and r²SCAN to hybrids and G₀W₀, it took 0.2 eV off the gap in the median, and up to 0.5."]}, "notes": ["r²SCAN binds monovalent Cu in halides too weakly against divalent Cu and the metal, by 0.3 to 0.5 eV for each Cu atom in our tests against measurement. So it makes the real CuCl, CuBr and CuI unstable, and halides with less Cu too stable."], "values": {"volume_Å3_per_atom": 41.94, "density_g_per_cm3": 4.59, "formation_energy_eV_per_atom": -1.151, "band_gap_eV": 2.98, "least_direct_gap_eV": 2.98, "magnetic_order": "none"}, "structure": {"cell": {"a": 10.15, "b": 11.619, "c": 14.224}, "sites": [["Cs", "4c", 0.0899, 0.25, 0.0504], ["Cs", "8d", 0.0519, 0.5111, 0.3226], ["Cu", "4c", 0.2119, 0.25, 0.4558], ["Cu", "4c", 0.2421, 0.25, 0.6272], ["I", "4c", 0.1601, 0.25, 0.7934], ["I", "4c", 0.2951, 0.25, 0.2857], ["I", "4c", 0.4623, 0.25, 0.012], ["I", "8d", 0.1932, 0.5596, 0.0503]], "relaxed_in": "r²SCAN+D3", "starting_structure": "a measured one from the Crystallography Open Database", "before_relaxation": {"space_group": "Pnma", "cell": {"a": 10.174, "b": 11.653, "c": 14.362}, "sites": [["Cs", "4c", 0.0948, 0.25, 0.0506], ["Cs", "8d", 0.0524, 0.5103, 0.3217], ["Cu", "4c", 0.2125, 0.25, 0.4527], ["Cu", "4c", 0.2409, 0.25, 0.6299], ["I", "4c", 0.1574, 0.25, 0.7931], ["I", "4c", 0.3012, 0.25, 0.2837], ["I", "4c", 0.4682, 0.25, 0.0108], ["I", "8d", 0.1918, 0.5609, 0.0516]]}}, "measured": ["Measured at an unlisted temperature: a = 10.174 Å, b = 11.653 Å and c = 14.362 Å (Jiang et al., RSC Advances, 2023; COD 7246300). The relaxed volume is 1.5% smaller. In the measured cell, the relaxed fractional coordinates put every atom within 0.07 Å of its measured place. One Cu atom's nearest Cu in the measured crystal lies at 2.56 Å, and in the relaxed one those two lie 2.46 Å apart. Either the calculation or the measurement may be at fault, since published coordinates are often much less sure than the cell."], "notes_on_the_results": {"notes": ["Relaxed Cs₃Cu₂I₅: space group Pnma, 40 atoms in the primitive cell, 41.94 Å³ per atom, 4.59 g/cm³", "Neighbours: Cs1 has 8 I at 3.72 to 3.94 Å and 1 Cu at 3.84 Å [CsI₈ triangular dodecahedron]. Cs2 has 9 I at 3.87 to 4.29 Å and 2 Cu at 3.93 and 4.14 Å. Cu1 has 1 Cu at 2.46 Å and 4 I (1 at 2.56, 1 at 2.57 and 2 at 2.76 Å) [CuI₄ tetrahedron, angles 105 to 120°]. Cu2 has 1 Cu at 2.46 Å and 4 I (1 at 2.51, 2 at 2.55 and 1 at 3.46 Å) [CuI₄, with angles of 88, 105, 119 and 120°]. I1 has 1 Cu at 2.51 Å and 5 Cs (1 at 3.72, 2 at 3.88 and 2 at 4.05 Å). I2 has 1 Cu at 2.56 Å and 6 Cs at 3.79 to 4.29 Å. I3 has 2 Cu at 2.57 and 3.46 Å (45° apart) and 5 Cs (1 at 3.82, 2 at 3.87 and 2 at 3.94 Å). I4 has 2 Cu at 2.55 and 2.76 Å (55° apart) and 5 Cs at 3.75 to 4.23 Å.", "Formation energy: −1.151 eV per atom, from bcc Cs (space group Im-3m), fcc Cu (space group Fm-3m) and solid I₂ (space group Cmce).", "Magnetism: no moments survive from a start with parallel spins.", "Band gap (r²SCAN+D3): 2.98 eV, direct, at Γ. Spin–orbit coupling, which is left out, may narrow this gap. In our tests on 207 iodides, pooled over methods from PBE and r²SCAN to hybrids and G₀W₀, it took 0.2 eV off the gap in the median, and up to 0.5."]}, "run_times": {"this_calculation": ["The learned potential PET-MAD, first guess at the structure, which DFT may not use (40 atoms): 18 s on 4 vCPUs (AMD EPYC).", "r²SCAN+D3 single point (40 atoms, 8 k-points, spin-polarised): 28 s on 16 vCPUs (AMD EPYC).", "r²SCAN+D3 relaxation, 2 runs (40 atoms): 60 s (24 k-points, 2 steps) and 1.8 min (8 k-points, 6 steps) on 16 vCPUs.", "r²SCAN+D3 single point with band energies, 2 runs (40 atoms, 8 k-points): 21 s (bands at 5 k-points) and 55 s (bands at 42 k-points) on 16 vCPUs (AMD EPYC).", "s-dftd3, D3 dispersion energies at several volumes (40 atoms): 1 s on 4 vCPUs (AMD EPYC).", "Together these used 74 vCPU-minutes."]}}